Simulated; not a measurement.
{"formula": "C18H10F4I2OS", "space_group": "P-1", "property": "relaxed structure and formation energy", "method": {"name": "r²SCAN+rVV10", "program": "dft", "known_error": "On molecular and organic crystals with hydrogen in our tests, none with a Hubbard U, it put 14 formation energies 0.1 eV per atom below their measured enthalpies, and made volumes 5% too small, on average. Its competing phases and elements may have used any of our builds. Put on one zero, their energies agreed within 0.13 meV per atom in nine of ten, but about one magnetic run in fifty ended in another state."}, "notes": ["The values with spin–orbit coupling rest on a further run, with no atom moved. All the others leave it out.", "The hull is built from a list of measured and predicted phases of these elements, in the same method. Most of those were relaxed by a learned potential and then loosely by DFT, which in a few left the potential's cell as it was.", "The formation energy leaves out zero-point energy, which matters with so much hydrogen.", "The cohesive energy is relative to free atoms, and not to free molecules.", "An organic compound can lie far above the hull and still keep, since its bonds change only over high barriers.", "The groups are judged by their atoms' distances, and leave out bonds to metals.", "A label such as C1 counts that element's sites, in the structure's order.", "The formation energy is relative to graphite, H₂ molecules, O₂ molecules, orthorhombic S₈, solid I₂ and F₂ molecules.", "Our list of phases has no other structure of this formula, so none was compared.", "In a crystal of molecules, the gap in r²SCAN+rVV10 was typically 35 to 45% narrower than by G₀W₀ in our tests."], "values": {"formation_energy_eV_per_atom": -0.187, "energy_above_hull_meV_per_atom": 320, "cohesive_energy_eV_per_atom": 5.03, "band_gap_eV": 3.34, "gap_is_direct": false, "least_direct_gap_eV": 3.37, "density_g_per_cm3": 2.24, "volume_Å3_per_atom": 12.43, "magnetic_order": "none", "formation_energy_with_spin_orbit_eV_per_atom": -0.186, "band_gap_with_spin_orbit_eV": 3.29, "least_direct_gap_with_spin_orbit_eV": 3.33, "covalent_groups_of_non_metals_per_formula_unit": {"C12H10OS": 1, "C6F4I2": 1}, "dimensions_of_bonding": 0, "is_polar": false, "nearest_neighbours_Å": {"C–H": 1.08, "C–F": 1.33, "C–C": 1.38, "O–S": 1.51, "C–I": 2.08}, "neighbours": {"C1, C2, C3, C4, C5, C9, C10, C12, C15 and C17": "1 H at 1.08 to 1.09 Å and 2 C at 1.38 to 1.40 Å (C–C–C 119 to 120°)", "C6 and C16": "2 C at 1.38 to 1.39 Å (122° apart) and 1 S at 1.79 to 1.80 Å", "C7 and C18": "2 C at 1.39 Å (118° apart) and 1 I at 2.08 to 2.09 Å", "C8, C11, C13 and C14": "1 F at 1.33 to 1.34 Å and 2 C at 1.38 to 1.39 Å", "H1, H2, H3, H4, H5, H6, H7, H8, H9 and H10": "1 C at 1.08 to 1.09 Å", "O": "1 S at 1.51 Å", "S": "1 O at 1.51 Å and 2 C at 1.79 and 1.80 Å", "I1 and I2": "1 C at 2.08 to 2.09 Å", "F1, F2, F3 and F4": "1 C at 1.33 to 1.34 Å"}, "lowest_mixture_of_other_formulas": [{"formula": "C", "share_of_atoms": 0.472}, {"formula": "(H3O)(HF)3F", "space_group": "P-1", "share_of_atoms": 0.306, "formation_energy_eV_per_atom": -1.541, "structure_is_from": "the Materials Project"}, {"formula": "CH4", "space_group": "I-43m", "share_of_atoms": 0.139, "formation_energy_eV_per_atom": -0.258, "structure_is_from": "the Materials Project"}, {"formula": "I2", "share_of_atoms": 0.056}, {"formula": "S", "share_of_atoms": 0.028}], "energy_above_that_mixture_meV_per_atom": 320}, "structure": {"cell": {"a": 10.251, "b": 9.964, "c": 10.745, "alpha": 113.77, "beta": 108.34, "gamma": 99.99}, "sites": [["C", "2i", 0.0074, 0.2499, 0.2898], ["C", "2i", 0.0131, 0.1064, 0.2768], ["C", "2i", 0.0764, 0.9752, 0.6835], ["C", "2i", 0.0904, 0.6894, 0.6606], ["C", "2i", 0.1739, 0.9155, 0.6342], ["C", "2i", 0.181, 0.7738, 0.6251], ["C", "2i", 0.2142, 0.4618, 0.9684], ["C", "2i", 0.241, 0.4109, 0.0736], ["C", "2i", 0.2643, 0.911, 0.1061], ["C", "2i", 0.3322, 0.935, 0.2513], ["C", "2i", 0.3284, 0.5778, -0.0116], ["C", "2i", 0.3299, 0.0064, 0.061], ["C", "2i", 0.3751, 0.4777, 0.1977], ["C", "2i", 0.4632, 0.6435, 0.1107], ["C", "2i", 0.4652, 0.056, 0.3526], ["C", "2i", 0.4707, 0.8506, 0.694], ["C", "2i", 0.4634, 0.1266, 0.161], ["C", "2i", 0.4883, 0.5953, 0.218], ["H", "2i", 0.0706, 0.0861, 0.6922], ["H", "2i", 0.0783, 0.3144, 0.2612], ["H", "2i", 0.0873, 0.0577, 0.2355], ["H", "2i", 0.097, 0.5785, 0.6511], ["H", "2i", 0.1599, 0.8175, 0.0274], ["H", "2i", 0.2445, 0.9787, 0.6042], ["H", "2i", 0.2822, 0.8605, 0.2868], ["H", "2i", 0.2771, -0.0126, 0.9477], ["H", "2i", 0.4853, 0.7991, 0.8737], ["H", "2i", 0.4807, 0.9182, 0.5321], ["O", "2i", 0.2755, 0.6925, 0.4117], ["S", "2i", 0.3029, 0.6909, 0.5574], ["I", "2i", 0.006, 0.383, 0.7965], ["I", "2i", 0.3116, 0.3011, 0.5951], ["F", "2i", 0.1359, 0.2975, 0.0589], ["F", "2i", 0.31, 0.6308, 0.8901], ["F", "2i", 0.3925, 0.4284, 0.2981], ["F", "2i", 0.4317, 0.2448, 0.8766]], "relaxed_in": "r²SCAN+rVV10", "before_relaxation": {"source": "a measured one from the Crystallography Open Database", "space_group": "P-1", "cell": {"a": 10.273, "b": 10.304, "c": 11.177, "alpha": 113.09, "beta": 108.01, "gamma": 100.81}, "sites": [["C", "2i", 0.0031, 0.2593, 0.2903], ["C", "2i", 0.0191, 0.1287, 0.2756], ["C", "2i", 0.0616, 0.9579, 0.6827], ["C", "2i", 0.0923, 0.6913, 0.6596], ["C", "2i", 0.1591, 0.9092, 0.6306], ["C", "2i", 0.1738, 0.7768, 0.622], ["C", "2i", 0.2148, 0.4627, 0.9761], ["C", "2i", 0.2353, 0.4146, 0.0767], ["C", "2i", 0.272, 0.9278, 0.1118], ["C", "2i", 0.3311, 0.9396, 0.2414], ["C", "2i", 0.3323, 0.576, 0.0003], ["C", "2i", 0.3432, 0.0252, 0.0774], ["C", "2i", 0.3642, 0.4781, 0.1975], ["C", "2i", 0.4621, 0.6384, 0.1188], ["C", "2i", 0.4641, 0.0501, 0.3433], ["C", "2i", 0.4638, 0.8533, 0.6891], ["C", "2i", 0.4775, 0.1365, 0.1774], ["C", "2i", 0.4809, 0.5917, 0.2209], ["H", "2i", 0.0494, 0.0475, 0.6902], ["H", "2i", 0.0589, 0.3176, 0.2655], ["H", "2i", 0.083, 0.0953, 0.2382], ["H", "2i", 0.1026, 0.6006, 0.6508], ["H", "2i", 0.1819, 0.8532, 0.044], ["H", "2i", 0.2131, 0.9647, 0.6024], ["H", "2i", 0.2822, 0.8727, 0.2633], ["H", "2i", 0.3011, 0.0162, 0.9866], ["H", "2i", 0.4733, 0.7974, 0.8449], ["H", "2i", 0.4956, 0.9416, 0.566], ["O", "2i", 0.2702, 0.7193, 0.4204], ["S", "2i", 0.2947, 0.7041, 0.5521], ["I", "2i", 0.0137, 0.3782, 0.8005], ["I", "2i", 0.3232, 0.3115, 0.5968], ["F", "2i", 0.126, 0.3024, 0.0578], ["F", "2i", 0.3195, 0.628, 0.9048], ["F", "2i", 0.3754, 0.4274, 0.2927], ["F", "2i", 0.428, 0.2523, 0.8651]]}}, "measured": ["Measured at 296 K: a = 10.273 Å, b = 10.304 Å, c = 11.177 Å, α = 113.09°, β = 108.01° and γ = 100.81° (Eccles et al., Crystal Growth & Design, 2012; COD 4506194). The relaxed volume is 7.6% smaller. In the measured cell, the relaxed fractional coordinates put every atom but H within 0.28 Å of its measured place, and every H within 0.41 Å. A measured place of H is often rough, above all where it was found with X-rays, which hardly see H and put it too near the atom that it is bonded to."], "notes_on_the_results": {"notes": ["DFT reaches this structure both by itself and after a learned potential has taken the relaxation's first steps. No distortion of lower symmetry was looked for, except any that an order of spins or orbitals brings, so the crystal may be unstable against one.", "Its volume ends 8% smaller than in the measured structure from which it began. The calculation leaves out thermal and zero-point expansion.", "The strongest bonds, judged by their lengths, form separate C₁₂H₁₀OS and C₆I₂F₄ groups, and the shortest contact between those is H–H at 2.04 Å. That joins two of one kind of part, and not parts of different kinds. Between atoms other than H it is O–I at 2.78 Å.", "No moments survive from a start with parallel spins.", "The band gap is indirect, from the zone-boundary point k = (0.5, −0.5, 0) to the zone-boundary point k = (0, 0, 0.5). The least direct gap lies at the zone-boundary point k = (0, 0.5, −0.5). Here k is in the reciprocal axes of the conventional cell."]}, "run_times": {"relaxation_and_ground_state": ["The learned potential PET-MAD, first guess at the structure, which DFT may not use (72 atoms): 38 s on 4 vCPUs (AMD EPYC).", "r²SCAN+rVV10 single point, 3 runs (72 atoms): from 17 s (12 k-points, spin-polarised) to 22 s (8 k-points) on 16 vCPUs (Intel Xeon), summing to 61 s.", "r²SCAN+rVV10 relaxation, 4 runs (72 atoms): from 11 s (18 k-points, 2 steps) to 99 s (12 k-points, 15 steps) on 16 vCPUs, summing to 3.1 min.", "r²SCAN+rVV10 single point with band energies, 2 runs (72 atoms, 18 k-points): 22 s (bands at 38 k-points) and 25 s (bands at 22 k-points) on 16 vCPUs (Intel Xeon).", "r²SCAN+rVV10+SOC single point with band energies (72 atoms, 8 k-points, bands at 12 k-points): 81 s on 16 vCPUs (Intel Xeon).", "Together these used 1.7 vCPU-hours."]}}